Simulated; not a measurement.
{"formula": "Ba2PtAu3Sn4", "space_group": "P-4m2", "property": "electric field gradients and quadrupole couplings", "method": {"name": "r²SCAN", "program": "dft", "known_error": "In our tests on 74 crystals, 83 quadrupole couplings of various elements lay typically 10% from the measured ones, and within 25% four times in five, though small ones can be far off."}, "notes": ["Spin–orbit coupling is left out, which can move the gradients at and beside Pt, Au and Sn. In our tests it moved some heavy elements' by next to nothing, and Bi's in Bi₂Se₃ by over half."], "caution": "Some of these results are doubtful; see the notes after them.", "structure": {"cell": {"a": 4.833, "c": 11.075}, "sites": [["Ba", "2g", 0, 0.5, 0.2422], ["Pt", "1a", 0, 0, 0], ["Au", "1b", 0.5, 0.5, 0], ["Au", "2g", 0, 0.5, 0.6335], ["Sn", "1c", 0.5, 0.5, 0.5], ["Sn", "1d", 0, 0, 0.5], ["Sn", "2g", 0, 0.5, 0.8843]], "relaxed_in": "r²SCAN", "starting_structure": "a calculated one from the Alexandria database"}, "values": {"sites": null}, "ground_state": {"method": "r²SCAN", "program": "dft", "energy_above_hull_meV_per_atom": 33, "magnetic_order": "none"}, "notes_on_the_results": {"notes": ["The gradients are for atoms at rest. Vzz is the tensor's principal value of largest size, in 10²¹ V/m², and η its asymmetry. C_Q is the size of eQVzz/h, for ¹⁹⁷Au, which has spin 3/2 and Q = +547 mb (Stone, IAEA, INDC(NDS)-0833, 2021). A site's number counts its element's sites in the structure's order. None is given as a value, since a gradient at Au didn't settle.", "At Au1, Vzz = +1.87 along c and η = 0, so ¹⁹⁷Au has C_Q = 24.7 MHz and its NQR line at 12.3 MHz. A coarser mesh of k-points changes it by 16%.", "The gradient at Au2 didn't settle, since its Vzz of about −1.57 changes by 0.49 on a coarser mesh of k-points.", "By Löwdin's projections, Au1's d orbitals hold 9.64 electrons, and dxy + dx²−y² − (dxz + dyz)/2 − dz² is −0.01, with z along the axis of Vzz. These counts move charge from anions to cations, so they compare only between sites with like neighbours, and to about 0.03 electron. A positive imbalance makes Vzz more positive, but uneven p orbitals, which aren't counted, often outweigh it.", "Vzz at other sites: Ba +1.64, Pt +5.81, Sn1 −15.0, Sn2 −14.4, Sn3 −2.53.", "At another element's site that isn't called unsure, a coarser mesh of k-points may change the gradient by up to a quarter, or by 0.04 × 10²¹ V/m² where it is small."]}, "run_times": {"this_property": ["r²SCAN single point with electric field gradients, 2 runs (10 atoms, 800 eV cutoff): 45 s (726 k-points) and 97 s (1,440 k-points) on 16 vCPUs (AMD EPYC).", "r²SCAN single point (10 atoms, 384 k-points): 33 s on 4 vCPUs (AMD EPYC).", "Together these used 40 vCPU-minutes."]}}